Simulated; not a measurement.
{"reaction": "Hf(NiPr2)4 → Hf(NHiPr)(NiPr2)3 + propene", "what": "Loss of an alkene from NiPr2 in tetrakis(diisopropylamido)hafnium, in the gas", "ligands": {"NiPr2": "diisopropylamido", "NHiPr": "isopropylamido"}, "about": "Each species is calculated as one uncharged molecule in vacuum, in its lowest form found, whatever its form in a real solid, liquid or vapour. Molecules are chosen to fill series, and some have never been made.", "series": ["Loss of an alkene from NiPr2 in M(NiPr2)4, in the gas", "Loss of an alkene from X in HfX4, in the gas", "Loss of an alkene from NiPr2 in Hf(NiPr2)Z3, in the gas"], "method": {"program": "The DFT code, in Gaussian basis sets, with all electrons and scalar relativity (X2C).", "structures": "Shapes, conformers and spins were searched with the learned potential OrbMol-v2. The lowest few of each spin were then relaxed in PBE0-D3(BJ), which also gave the harmonic vibrations. That used x2c-TZVPPall on C and H, and the energies' basis on other atoms.", "energies": "Single points on those structures, each with a search for lower electronic states, in x2c-TZVPPall (quadruple zeta from K on) with added diffuse functions, and with no counterpoise correction. Open shells are unrestricted, and so is a singlet where that lowers it. Each species has the spin that is lowest in ωB97M-V, which is the main method. ωB97M(2) is a double hybrid.", "thermal_terms": "An ideal gas at 1 bar, of rigid rotors with PBE0-D3(BJ)'s unscaled harmonic vibrations. The entropy of modes under about 100 cm⁻¹ is damped by Grimme's formula. Only one conformer counts, so entropies and free energies of floppy molecules are rough. All the methods share these terms, and the spin–orbit shift.", "charges_and_bond_orders": "Intrinsic charges and spin populations come from the DFT code's own form of intrinsic atomic orbitals, and bond orders are Wiberg–Mayer indices in similar orbitals.", "spin_orbit_coupling": "Its shift is that of self-consistent two-component PBE0, in a triple-zeta basis with spin–orbit core potentials on heavy atoms. A light degenerate radical has its first-order lowering instead, and a free F, Cl or Br atom has its hydride's shift plus that lowering (an atom's from the DFT code's built-in PBE atom)."}, "check_against_measurements": "This kind of step is unchecked, as the check had no such case. On 16 measured enthalpies of reductive elimination (of H2, CH4, SiH4 or a halogen, mostly from groups 13 and 14), ωB97M-V is off by a mean of 11 kJ/mol (3.7%), and passes the marks that were set beforehand.", "check_of_the_search": "Of 139 random reactions that were searched again, with 2.5 times the effort and other random starts, 0 of 263 species and 2 of 32 saddles came out over 4 kJ/mol lower. The largest fall in a barrier was 41 kJ/mol (13%). The reaction enthalpies moved by a mean of 0.1 kJ/mol (0.04%). That leaves out 1 whose repeat hadn't ended.", "products_less_reactants": {"enthalpy_at_298_K_kJ_per_mol": {"ωB97M-V": 27.8, "PBE0-D3(BJ)": 31.7, "r²SCAN-D4": 18.1, "ωB97M(2)": 28.8}, "agreement": "The 4 values agree on its sign. They span 14 kJ/mol, or 49% of ωB97M-V's.", "its_parts_kJ_per_mol": {"ωB97M-V electronic energy": 42.2, "spin–orbit shift": -0.1, "PBE0-D3(BJ) zero-point energy": -18.9, "heating to 298 K": 4.6}, "PBE0-D3(BJ)_entropy_at_298_K_J_per_mol_K": 212, "ωB97M-V_Gibbs_energy_at_1_bar_kJ_per_mol": {"298 K": -36, "500 K": -78, "700 K": -119}, "D3(BJ)_dispersion's_part_of_PBE0's_value_kJ_per_mol": 43.4}, "barrier": {"path": "One step, in the reactant's spin, in which a hydrogen moves from the alkyl group's second carbon to the ligand's donor atom, whose bond to that group breaks. No other mechanism was searched, and one may be faster.", "search": "It's the lowest found in 48 tries with the learned potential OrbMol-v2, refined in PBE0-D3(BJ). Only the potential's own saddle, which lies close by, was followed downhill to both sides.", "check_against_measurements": "This kind of step is unchecked, as the check had no such case. A check on 9 measured activation energies (of β-hydride elimination from alkyls of B, Al and Ga, and of the decay of SiH4, Si2H6 and GeH4) missed its marks, as only 5 gave a saddle in PBE0. With ωB97M-V added for such saddles, 9 of the same cases give one, and ωB97M-V is off by a mean of 10 kJ/mol (6.3%), and most on Si2H6, whose saddle lies under its products. Its changes between like molecules are 83% off, and too few are clear for a verdict.", "from_the_separate_reactants_to_the_saddle_without_tunnelling": {"enthalpy_at_298_K_kJ_per_mol": {"ωB97M-V": 272.9, "PBE0-D3(BJ)": 267.2, "r²SCAN-D4": 263.1, "ωB97M(2)": 274.7}, "agreement": "The 4 values agree on its sign. They span 12 kJ/mol, or 4% of ωB97M-V's.", "its_parts_kJ_per_mol": {"ωB97M-V electronic energy": 288.6, "spin–orbit shift": 0.1, "PBE0-D3(BJ) zero-point energy": -14.6, "heating to 298 K": -1.1}, "PBE0-D3(BJ)_entropy_at_298_K_J_per_mol_K": -11, "ωB97M-V_Gibbs_energy_at_1_bar_kJ_per_mol": {"298 K": 276, "500 K": 278, "700 K": 280}, "D3(BJ)_dispersion's_part_of_PBE0's_value_kJ_per_mol": -2.9}, "saddle_in_PBE0-D3(BJ)": {"imaginary_wavenumber_cm⁻¹": 895, "breaking": [{"bond": "C–H", "length_Å": 1.707, "order": 0.28}, {"bond": "N–C", "length_Å": 1.563, "order": 0.86}], "forming": [{"bond": "N–H", "length_Å": 1.143, "order": 0.58}], "moving_hydrogen's_intrinsic_charge_e": 0.27, "centre's_intrinsic_charge_e": 1.37, "atoms_Å": "Hf 0.000 0.000 0.000; C -1.514 1.988 3.191; C -1.564 1.657 1.700; C -2.744 2.396 1.076; N -1.493 0.226 1.379; C -2.594 -0.594 1.870; C -2.368 -1.147 3.277; C -2.898 -1.737 0.915; H -1.348 3.059 3.328; H -0.723 1.451 3.709; H -2.465 1.746 3.668; H -0.660 2.108 1.255; H -3.698 2.010 1.439; H -2.703 3.454 1.345; H -2.730 2.318 -0.007; H -3.495 0.032 1.909; H -1.480 -1.779 3.304; H -3.223 -1.754 3.585; H -2.234 -0.359 4.014; H -3.776 -2.291 1.249; H -2.072 -2.449 0.865; H -3.090 -1.382 -0.098; C -0.061 3.388 -1.224; C -0.329 2.318 -2.272; C 0.827 2.265 -3.270; N -0.604 1.027 -1.657; C -1.646 0.224 -2.317; C -1.433 0.031 -3.815; C -3.064 0.734 -2.080; H 0.768 3.091 -0.579; H 0.203 4.336 -1.697; H -0.936 3.553 -0.596; H -1.224 2.632 -2.825; H 0.633 1.559 -4.074; H 0.999 3.248 -3.715; H 1.745 1.955 -2.770; H -1.604 -0.803 -1.899; H -2.173 -0.672 -4.198; H -0.447 -0.371 -4.043; H -1.559 0.974 -4.351; H -3.328 0.694 -1.025; H -3.780 0.121 -2.631; H -3.177 1.765 -2.424; C 1.928 2.805 2.085; C 2.307 1.338 1.921; C 1.952 0.526 3.158; N 1.770 0.732 0.700; C 2.798 0.459 -0.314; C 3.798 -0.607 0.124; C 3.545 1.706 -0.778; H 2.450 3.235 2.943; H 2.201 3.380 1.200; H 0.859 2.932 2.255; H 3.399 1.319 1.846; H 0.879 0.335 3.205; H 2.247 1.052 4.069; H 2.461 -0.439 3.145; H 2.273 0.060 -1.202; H 3.290 -1.518 0.437; H 4.404 -0.255 0.960; H 4.481 -0.854 -0.692; H 4.189 2.090 0.016; H 4.185 1.470 -1.631; H 2.861 2.499 -1.071; C 2.019 -2.815 -2.382; C 0.639 -2.253 -2.097; C -0.584 -2.997 -2.566; N 0.321 -2.097 -0.574; C 0.967 -3.093 0.307; C 0.804 -2.710 1.765; C 0.444 -4.508 0.094; H 2.833 -2.257 -1.908; H 2.171 -2.772 -3.461; H 2.104 -3.862 -2.091; H 0.627 -1.229 -2.485; H -0.398 -4.070 -2.677; H -0.990 -2.619 -3.506; H -0.680 -2.517 -0.931; H 2.035 -3.085 0.074; H -0.240 -2.778 2.069; H 1.375 -3.390 2.401; H 1.161 -1.698 1.964; H -0.625 -4.559 0.313; H 0.581 -4.855 -0.926; H 0.966 -5.190 0.769"}}, "rates": {"method": "Transition-state theory for this one path, with no tunnelling or recrossing. It's capped where the step or its reverse would outrun the collisions of hard spheres 5 Å across. It's the forward rate alone, in the high-pressure limit, so a small molecule at a reactor's pressure can be far slower, and a surface far faster. The rates aren't checked against measurements, and an error of 10 kJ/mol changes one 8-fold at 300 °C. The methods share their entropies, whose error can be tenfold too, and isn't in the spread.", "200 °C": {"log10_of_the_rate_per_s": {"ωB97M-V": -17.7, "PBE0-D3(BJ)": -17.0, "r²SCAN-D4": -16.6, "ωB97M(2)": -17.9}, "spread_across_methods_in_powers_of_ten": 1.3, "in_ωB97M-V": {"set_by": "the saddle", "ΔH_kJ_per_mol": 273, "log10_of_the_prefactor_of_exp(−ΔH/RT)_per_s": 12.5}}, "300 °C": {"log10_of_the_rate_per_s": {"ωB97M-V": -12.3, "PBE0-D3(BJ)": -11.8, "r²SCAN-D4": -11.4, "ωB97M(2)": -12.5}, "spread_across_methods_in_powers_of_ten": 1.1, "in_ωB97M-V": {"set_by": "the saddle", "ΔH_kJ_per_mol": 273, "log10_of_the_prefactor_of_exp(−ΔH/RT)_per_s": 12.5}}, "400 °C": {"log10_of_the_rate_per_s": {"ωB97M-V": -8.5, "PBE0-D3(BJ)": -8.1, "r²SCAN-D4": -7.8, "ωB97M(2)": -8.7}, "spread_across_methods_in_powers_of_ten": 0.9, "in_ωB97M-V": {"set_by": "the saddle", "ΔH_kJ_per_mol": 272, "log10_of_the_prefactor_of_exp(−ΔH/RT)_per_s": 12.6}}}, "species": [{"species": "Hf(NiPr2)4", "name": "tetrakis(diisopropylamido)hafnium", "formula": "C24H56HfN4", "spin": "singlet", "starts_relaxed": {"by the learned potential": 104, "by DFT, until clearly higher": 2}, "in_PBE0-D3(BJ)": {"bonds_to_the_centre": [{"ligand": "NiPr2", "count": 2, "distances_Å": {"Hf–N": 2.059}, "bond_order": 0.93, "relaxed_force_constant_N_per_m": 265, "ligand's_intrinsic_charge_e": -0.33}, {"ligand": "NiPr2", "count": 2, "distances_Å": {"Hf–N": 2.071}, "bond_order": 0.92, "relaxed_force_constant_N_per_m": 256, "ligand's_intrinsic_charge_e": -0.34}], "angles_degrees": {"N–Hf–N": [106, 107, 108, 110, 111, 114]}, "centre's_charge_e": {"intrinsic": 1.34, "Bader": 2.46}, "dipole_moment_D": 0.41, "highest_filled_level_eV": -5.46, "orbital_gap_eV": 5.24, "zero_point_energy_kJ_per_mol": 2049.7, "entropy_at_298_K_J_per_mol_K": 951, "strongest_harmonic_infrared_bands_[cm⁻¹,km/mol]": [[1209, 177], [1217, 210], [3049, 194], [3055, 241], [3122, 216]], "atoms_Å": "Hf 0.000 0.000 0.000; C -1.637 1.658 3.333; C -1.612 1.508 1.813; C -2.750 2.331 1.214; N -1.556 0.122 1.344; C -2.672 -0.714 1.771; C -2.345 -1.593 2.977; C -3.198 -1.568 0.628; H -1.530 2.708 3.613; H -0.842 1.094 3.816; H -2.592 1.309 3.734; H -0.680 1.989 1.467; H -3.724 1.911 1.473; H -2.723 3.353 1.598; H -2.670 2.371 0.130; H -3.493 -0.054 2.077; H -1.637 -2.377 2.707; H -3.250 -2.080 3.351; H -1.910 -1.012 3.789; H -3.979 -2.248 0.976; H -2.394 -2.170 0.200; H -3.615 -0.948 -0.166; C -0.077 3.327 -1.312; C -0.324 2.237 -2.345; C 0.859 2.128 -3.305; N -0.658 0.970 -1.708; C -1.764 0.246 -2.344; C -1.551 -0.051 -3.829; C -3.125 0.915 -2.168; H 0.708 3.024 -0.618; H 0.232 4.260 -1.790; H -0.979 3.523 -0.731; H -1.186 2.560 -2.942; H 0.674 1.386 -4.080; H 1.054 3.087 -3.793; H 1.763 1.834 -2.772; H -1.831 -0.729 -1.838; H -2.338 -0.714 -4.193; H -0.591 -0.527 -4.022; H -1.597 0.867 -4.418; H -3.385 1.002 -1.116; H -3.904 0.332 -2.665; H -3.135 1.915 -2.608; C 1.883 2.915 2.060; C 2.292 1.455 1.884; C 1.952 0.640 3.124; N 1.762 0.850 0.664; C 2.783 0.631 -0.370; C 3.798 -0.449 -0.005; C 3.515 1.904 -0.790; H 2.404 3.356 2.914; H 2.127 3.500 1.174; H 0.812 3.013 2.245; H 3.385 1.457 1.811; H 0.885 0.417 3.159; H 2.217 1.181 4.034; H 2.484 -0.311 3.126; H 2.252 0.270 -1.268; H 3.307 -1.409 0.145; H 4.335 -0.190 0.910; H 4.540 -0.567 -0.798; H 4.164 2.265 0.011; H 4.149 1.709 -1.658; H 2.821 2.703 -1.048; C 1.909 -2.701 -2.395; C 0.519 -2.240 -1.962; C -0.538 -3.177 -2.551; N 0.396 -1.966 -0.526; C 0.793 -3.045 0.372; C 1.151 -2.487 1.740; C -0.249 -4.151 0.545; H 2.684 -2.034 -2.016; H 1.970 -2.710 -3.486; H 2.132 -3.714 -2.054; H 0.371 -1.271 -2.446; H -0.309 -4.225 -2.353; H -0.578 -3.057 -3.636; H -1.528 -2.962 -2.147; H 1.702 -3.518 -0.021; H 0.322 -1.911 2.161; H 1.371 -3.292 2.443; H 2.017 -1.832 1.686; H -1.161 -3.756 0.994; H -0.519 -4.623 -0.396; H 0.142 -4.928 1.207"}}, {"species": "Hf(NHiPr)(NiPr2)3", "name": "tris(diisopropylamido)(isopropylamido)hafnium", "formula": "C21H50HfN4", "spin": "singlet", "starts_relaxed": {"by the learned potential": 104, "by DFT, until clearly higher": 2}, "in_PBE0-D3(BJ)": {"bonds_to_the_centre": [{"ligand": "NHiPr", "count": 1, "distances_Å": {"Hf–N": 2.029}, "bond_order": 1.04, "relaxed_force_constant_N_per_m": 294, "ligand's_intrinsic_charge_e": -0.31}, {"ligand": "NiPr2", "count": 2, "distances_Å": {"Hf–N": 2.051}, "bond_order": 0.96, "relaxed_force_constant_N_per_m": 285, "ligand's_intrinsic_charge_e": -0.33}, {"ligand": "NiPr2", "count": 1, "distances_Å": {"Hf–N": 2.066}, "bond_order": 0.9, "relaxed_force_constant_N_per_m": 271, "ligand's_intrinsic_charge_e": -0.37}], "angles_degrees": {"N–Hf–N": [107, 109, 110, 112]}, "centre's_charge_e": {"intrinsic": 1.33, "Bader": 2.45}, "dipole_moment_D": 0.35, "highest_filled_level_eV": -5.48, "orbital_gap_eV": 5.25, "zero_point_energy_kJ_per_mol": 1821.4, "entropy_at_298_K_J_per_mol_K": 898, "strongest_harmonic_infrared_bands_[cm⁻¹,km/mol]": [[1210, 202], [3042, 198], [3050, 168], [3116, 353], [3136, 186]], "atoms_Å": "Hf 0.000 0.000 0.000; C 2.975 3.139 -0.126; C 2.447 1.996 0.730; C 3.570 1.372 1.549; N 1.760 1.006 -0.080; H 2.170 3.609 -0.691; H 3.714 2.763 -0.842; H 3.462 3.901 0.485; H 1.706 2.412 1.421; H 4.052 2.110 2.195; H 3.190 0.562 2.172; H 4.333 0.955 0.886; H 2.374 0.719 -0.838; C -2.198 -0.894 -3.140; C -2.329 -0.134 -1.824; C -3.657 0.620 -1.776; N -1.175 0.710 -1.524; C -0.941 1.792 -2.477; C 0.305 1.563 -3.326; C -0.868 3.144 -1.781; H -3.046 -1.567 -3.290; H -2.173 -0.204 -3.987; H -1.282 -1.483 -3.152; H -2.376 -0.893 -1.025; H -3.732 1.339 -2.594; H -4.496 -0.073 -1.873; H -3.766 1.165 -0.839; H -1.791 1.832 -3.167; H 0.404 2.337 -4.092; H 1.199 1.599 -2.700; H 0.269 0.591 -3.820; H -0.074 3.136 -1.030; H -1.807 3.376 -1.278; H -0.652 3.943 -2.494; C 0.592 0.760 3.810; C -0.029 -0.279 2.880; C -0.743 -1.347 3.704; N -0.860 0.316 1.831; C -2.087 0.947 2.296; C -3.314 0.081 2.026; C -2.253 2.329 1.684; H -0.177 1.275 4.390; H 1.273 0.286 4.520; H 1.147 1.508 3.247; H 0.808 -0.785 2.366; H -1.536 -0.903 4.310; H -0.044 -1.835 4.387; H -1.189 -2.111 3.069; H -2.019 1.082 3.381; H -3.434 -0.083 0.954; H -4.225 0.557 2.397; H -3.219 -0.894 2.504; H -2.297 2.254 0.596; H -1.406 2.967 1.941; H -3.170 2.809 2.032; C 2.769 -2.548 -0.100; C 1.498 -2.614 -0.945; C 1.734 -1.981 -2.310; N 0.348 -2.018 -0.273; C -0.606 -2.972 0.285; C -1.360 -3.760 -0.784; C 0.009 -3.928 1.304; H 3.038 -1.507 0.097; H 3.609 -3.030 -0.609; H 2.623 -3.040 0.861; H 1.285 -3.673 -1.128; H 2.598 -2.427 -2.808; H 0.861 -2.103 -2.951; H 1.931 -0.908 -2.228; H -1.357 -2.375 0.823; H -1.864 -3.091 -1.480; H -2.109 -4.412 -0.328; H -0.683 -4.395 -1.360; H -0.765 -4.539 1.776; H 0.540 -3.383 2.085; H 0.716 -4.610 0.826"}}, {"species": "propene", "name": "propene", "formula": "C3H6", "smiles": "C=CC", "spin": "singlet"}], "run_times": ["search over shapes, conformers and spins, with the learned potential OrbMol-v2, 3 runs (9 to 85 atoms): 18 to 4,175 s each on 4 vCPUs (AMD EPYC).", "PBE0-D3(BJ) relaxations and vibrations, in the DFT code, 2 runs (76 to 85 atoms): 129 to 132 s each on one H200.", "single points in four functionals, with PBE0's charges and bond orders, in the DFT code, 3 runs (76 to 85 atoms): 68 to 70 s each on one H200.", "PBE0-D3(BJ) relaxations and vibrations, in the DFT code (9 atoms): 12 s on 4 vCPUs (AMD EPYC).", "single points in four functionals, with PBE0's charges and bond orders, in the DFT code (9 atoms): 27 s on 4 vCPUs (AMD EPYC).", "PBE0 single points without and with spin–orbit coupling, in the DFT code, 3 runs (76 to 85 atoms): 45 to 128 s each on 32 vCPUs (AMD EPYC, Intel Xeon).", "PBE0 single points without and with spin–orbit coupling, in the DFT code (9 atoms): 4 s on 4 vCPUs (AMD EPYC).", "search for the saddle point, with the learned potential OrbMol-v2 (85 atoms): 7,098 s on 4 vCPUs (AMD EPYC).", "PBE0-D3(BJ) saddle search and vibrations, in the DFT code (85 atoms): 75 s on one H200."]}